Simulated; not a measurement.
{"formula": "Cu2ZnIrO6", "space_group": "P1", "property": "Bader charges", "method": {"name": "r²SCAN+U (U = 3 eV on Cu), with Bader's analysis of the density", "program": "our DFT code", "known_error": "In our tests on over 100 crystals, our DFT code's and VASP's mean charges of an element differed by 0.01 e in the median, and by about 0.3 e at most, in perchlorates, where our DFT code's match a calculation with all the electrons."}, "notes": ["Sites are numbered by element in the order of the structure's list, and are given only where an element's atoms differ by 0.05 e or more.", "A Bader charge is not an oxidation state: in a salt it's usually smaller, and in an alloy it also counts how the atoms share the space.", "Our own script averages the atoms' charges, and gives any maximum of the density on a bond between two like atoms of a non-metal or metalloid to those atoms.", "The values leave out spin–orbit coupling.", "The remaining notes are on the crystal's structure and ground state.", "The ground state's two gaps alone don't show whether spin–orbit coupling has inverted the bands.", "With spin–orbit coupling a gap in r²SCAN+U is usually too narrow, unless the bands are inverted, so it needn't be nearer the real one than the gap without.", "The magnetic orders were compared without spin–orbit coupling, which is strong on Ir, and can change which is lowest.", "r²SCAN+U can choose the wrong magnetic order, or give one to a crystal that really has none.", "Where Cu is beyond divalent, the gap and the moments can be false: r²SCAN with a U gave both to LaCuO₃, whose films are paramagnetic metals (Wang et al., arXiv:2504.07369, 2025).", "With a U, an order of the d orbitals can distort a crystal far more than it really does."], "caution": "The crystal's structure or ground state is in some doubt; see the notes after the results.", "structure": {"cell": {"a": 5.028, "b": 5.096, "c": 5.379, "alpha": 95.31, "beta": 114.74, "gamma": 115}, "sites": [["Cu", "1a", 0, 0, 0], ["Cu", "1a", 0.0428, 0.5257, 0.5557], ["Zn", "1a", 0.5218, 0.7884, 0.3492], ["Ir", "1a", 0.6347, 0.3267, 0.9504], ["O", "1a", 0.0906, 0.3904, 0.223], ["O", "1a", 0.2051, 0.2744, 0.7389], ["O", "1a", 0.4589, 0.0873, 0.1709], ["O", "1a", 0.5596, 0.953, 0.7272], ["O", "1a", 0.8121, 0.6926, 0.2623], ["O", "1a", 0.8251, 0.5826, 0.7634]], "relaxed_in": "r²SCAN+U (U = 3 eV on Cu)", "starting_structure": "a calculated one from the Alexandria database"}, "values": {"mean_charges_e": {"Cu": 1.25, "Zn": 1.38, "Ir": 2.22, "O": -1.02}, "charges_of_unlike_sites_e": {"O1": -1.07, "O2": -0.88, "O3": -1.07, "O4": -1.04, "O5": -1.05, "O6": -0.98}, "mean_basin_volumes_Å3": {"Cu": 9.1, "Zn": 9.8, "Ir": 10.7, "O": 11.4}}, "ground_state": {"method": "r²SCAN+U", "program": "our DFT code", "energy_above_hull_meV_per_atom": 78, "magnetic_order": "antiferromagnetic"}, "notes_on_the_results": {"notes": ["The remaining notes are on the crystal's structure and ground state.", "The crystal's relaxation began in space group R3 with 10 atoms in the primitive cell, and didn't keep that symmetry.", "The crystal has moments on Ir, which has no U, and in our tests on such compounds the gap in r²SCAN+U was typically a third of HSE06's."]}, "run_times": {"this_property": ["Our DFT code, r²SCAN+U single point with Bader charges (20 atoms, 256 k-points, spin-polarised): 85 s on 16 vCPUs (AMD EPYC)."]}}